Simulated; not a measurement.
{"formula": "GdBiO3", "space_group": "Cm", "property": "surface energy and band edges", "of": {"face": "(0 0 1)", "terminations": ["2 Gd, with O at 0.08 Å beneath it as cut", "2 O, with Bi at 0.11 Å beneath it as cut"]}, "method": {"name": "r²SCAN on a slab", "program": "dft"}, "notes": ["The cut breaks 5.1 Gd–O (2.27 Å) and 2.6 Bi–O (2.49 Å) bonds per nm², for the two new faces together.", "The slab's two sides differ, so its energy and stress are their means, and any pair of numbers is in the order of the terminations.", "The slab is bare and stoichiometric. A learned potential (PET-OMat, with Tb for Gd) chose its cut.", "The values leave out spin–orbit coupling.", "The remaining notes are on the crystal's structure and ground state.", "With spin–orbit coupling a gap in r²SCAN is usually too narrow, so it needn't be nearer the real one than the gap without.", "r²SCAN can choose the wrong magnetic order, or give one to a crystal that really has none."], "caution": "Some of these results are doubtful; see the notes after them.", "structure": {"cell": {"a": 8.934, "b": 8.694, "c": 4.452, "beta": 89.48}, "sites": [["Gd", "4b", 0, 0.2441, 0], ["Bi", "2a", 0.1872, 0, 0.5162], ["Bi", "2a", 0.7133, 0, 0.64], ["O", "2a", 0.1074, 0, 0.9812], ["O", "2a", 0.4974, 0, 0.856], ["O", "4b", 0.0345, 0.1859, 0.4924], ["O", "4b", 0.2593, 0.3202, 0.9395]], "relaxed_in": "r²SCAN", "starting_structure": "a calculated one from the Alexandria database", "slab": {"atoms": 60, "thickness_A": 26.7, "surface_cell": {"a": 6.23, "b": 6.23, "gamma": 91.6}}}, "values": {"mean_surface_energy_J_per_m2": null, "ionisation_energy_eV": null, "electron_affinity_eV": null}, "ground_state": {"method": "r²SCAN", "program": "dft", "energy_above_hull_meV_per_atom": 72, "magnetic_order": "antiferromagnetic"}, "notes_on_the_results": {"notes": ["As cut, the slab has an electric field inside, from a polar cut or from charge that passes between its sides, and it wasn't relaxed. Another termination of this face needn't have one. Such a field tilts a slab's levels, and makes its energy depend on its thickness. So its figures are unreliable, and none is given as a value.", "The remaining notes are on the crystal's structure and ground state.", "Without spin–orbit coupling, a wide gap in r²SCAN of an oxide of Bi is typically within about 10% of the measured edge of absorption."], "on_the_method": {"known_error": "None applies, since it gives no value."}}, "run_times": {"this_property": ["The learned potential PET-OMat, first guess at the structure, which DFT may not use (20 atoms): 10 s on 4 vCPUs (AMD EPYC).", "The learned potential PET-OMat, screening and relaxations of candidate slabs, 6 runs (at most 96 atoms): from 1.7 min to 8.1 min (both of those: 1 face) on 16 vCPUs (AMD EPYC), summing to 25 min.", "r²SCAN single point, 22 runs (spin-polarised): from 12 s (20 atoms, 48 k-points) to 50 min (60 atoms, 81 k-points, cell with vacuum) on 16 vCPUs (AMD EPYC), summing to 1.9 h.", "r²SCAN single point, 2 runs (120 atoms, 28 k-points, spin-polarised, cell with vacuum): 7.2 to 27 min each on 32 vCPUs (Intel Xeon).", "r²SCAN relaxation in a fixed cell, 2 runs (4 k-points, spin-polarised, cell with vacuum): 2.2 min (60 atoms, 7 steps) and 2.5 min (100 atoms, 6 steps) on 16 vCPUs (AMD EPYC).", "r²SCAN single point with band energies (100 atoms, 9 k-points, bands at 20 k-points, spin-polarised, cell with vacuum): 7.5 min on 16 vCPUs (AMD EPYC).", "r²SCAN single point with band energies, 2 runs (20 atoms, bands at 1 k-point, spin-polarised): 18 s (18 k-points) and 26 s (30 k-points) on 4 vCPUs (AMD EPYC).", "HSE06 single point with band energies (20 atoms, 18 k-points, bands at 4 k-points, spin-polarised): 87 s on 16 vCPUs (AMD EPYC).", "HSE06 single point (60 atoms, 4 k-points, spin-polarised, cell with vacuum): 4.2 min on 16 vCPUs (AMD EPYC).", "Together these used 60 vCPU-hours.", "These runs were for 7 cuts of its faces together."]}}